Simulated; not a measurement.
{"formula": "BiGaZrO5", "space_group": "C2/c", "property": "band gap under pressure", "method": {"name": "r²SCAN, from cells of slightly less and more volume with the shape and atoms relaxed, at 0 K", "program": "dft", "known_error": "In our tests of r²SCAN on nine mostly stiff crystals without moments, the gap's dE/d ln V was on average 1.0 eV from the measured one and its dE/dP 7 meV per GPa, though a soft crystal's error per GPa can be many times that."}, "notes": ["The slopes leave out spin–orbit coupling, which can change them.", "The remaining notes are on the crystal's structure and ground state.", "With spin–orbit coupling a gap in r²SCAN is usually too narrow, so it needn't be nearer the real one than the gap without."], "caution": "Some of these results are doubtful; see the notes after them.", "structure": {"cell": {"a": 6.82, "b": 9.336, "c": 7.478, "beta": 112.98}, "sites": [["Bi", "4e", 0, 0.3283, 0.25], ["Ga", "4e", 0, 0.6777, 0.25], ["Zr", "4a", 0, 0, 0], ["O", "4e", 0, 0.0904, 0.25], ["O", "8f", 0.1177, 0.2073, 0.6164], ["O", "8f", 0.1832, 0.4445, 0.9289]], "relaxed_in": "r²SCAN", "starting_structure": "a calculated one from the Alexandria database"}, "values": {"gap_slope_with_pressure_meV_per_GPa": null, "gap_slope_with_log_volume_eV": null, "least_direct_gap_slope_with_log_volume_eV": null, "hydrostatic_bulk_modulus_GPa": 107}, "ground_state": {"method": "r²SCAN", "program": "dft", "energy_above_hull_meV_per_atom": 95, "band_gap_eV": 2.42, "band_gap_with_spin_orbit_eV": 2.07, "magnetic_order": "none"}, "notes_on_the_results": {"notes": ["With 2% less and more volume (steps of 0.02 in ln V), and the shape and atoms relaxed, the pressure changes by +2.22 and −2.05 GPa, which is a bulk modulus of 107 GPa. Each 1% of volume changes a by 0.55%, b by 0.15% and c by 0.50%, and the angles too.", "The r²SCAN gap changes by +61 meV when squeezed and by −48 meV when stretched. Those make no single slope. The squeezed side alone gives a dE/d ln V of −3.07 eV and the stretched side −2.38, and neither counts as a result.", "The least direct gap changes by +71 meV when squeezed and by −54 meV when stretched. Those make no single slope. The squeezed side alone gives a dE/d ln V of −3.55 eV and the stretched side −2.69, and neither counts as a result.", "A small strain leads to a lower energy, so the structure may be unstable, and these results are for it with its symmetry kept.", "The remaining notes are on the crystal's structure and ground state.", "Without spin–orbit coupling, a wide gap in r²SCAN of an oxide of Bi is typically within about 10% of the measured edge of absorption."]}, "run_times": {"this_property": ["r²SCAN relaxation in a fixed cell, 7 runs (16 atoms, 175 k-points): from 13 s (3 steps) to 71 s (6 steps) on 16 vCPUs, summing to 3.1 min.", "r²SCAN single point with band energies, 3 runs (16 atoms, 45 k-points, bands at 61 k-points): 8 s each on 16 vCPUs (AMD EPYC), summing to 24 s.", "Together these used 55 vCPU-minutes."]}}